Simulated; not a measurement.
{"film": "amorphous In–Ga–Zn oxide (In:Ga:Zn = 3:1:1)", "defect": "an oxygen vacancy", "method": "Plane-wave PAW DFT in VASP 6.6.1, with the potentials In_d, Ga_d_GW, Zn, O and H, at 450 eV, in a periodic amorphous cell of about 72 metal atoms, made self-consistent at the one k-point (¼, ¼, ¼). Each run begins with a rough one in PBEsol, which in a charged cell gives a BRMIX warning, as it starts from neutral atoms. Every run is a single point at a structure that r²SCAN relaxed in our DFT code, in a cell that a learned potential had quenched. A defect's structure is a minimum from a search about one site. It needn't be the lowest there, nor its charge the stable one. The cell has one defect for about 100 O, and a uniform background cancels any charge. Its O are matched to the perfect film's by the least movement, which also names any vacant site, and a distance from the defect is from the nearest of that site and its H. r²SCAN and LAK are meta-GGAs, and HSE06 is a screened hybrid. A shift is a core electron's binding energy, as XPS sees it, less its element's mean in the perfect cell. An initial-state shift has no hole, and is that of the depth of r²SCAN's 1s level, for the metals too. A shift with the hole comes from the cost in total energy of taking an electron from one atom's O 1s, In 3d, Ga 2p or Zn 2p shell and out of the cell, while the valence electrons relax, without spin, and the atoms and the other core electrons are held. That cost less the 1s level's depth is set against its mean over eight O, or two atoms of that metal, drawn at random from the perfect cell, and the difference is added to the initial-state shift. A defect's cell is aligned with the perfect one on the levels of the half of the atoms that lie furthest from the defect. The atoms described are any hydroxyl's O, the nearest metal to any H on metal and, where electrons are trapped, the nearby metal or pair of metals whose spheres gain most s electrons in r²SCAN. Beside an H, those must also match the metals that hold the electrons in our DFT code. If that leaves no O or no metal, the most changed one is added, which is that within 4 Å whose 1s level the defect moves most, up or down. In, Ga and Zn count as bonded to O within 2.65, 2.35 and 2.5 Å, and to H within 2.45, 2.2 and 2.25, and H to O within 1.3.", "film's_making": "The film is modelled by 8 cubic, periodic and stoichiometric cells of 168 atoms, with no surface and no hydrogen of their own. A learned potential cooled each from a melt, at 10 K/ps from 1,900 to 700 K, at no pressure. r²SCAN relaxed the cells to zero pressure, though a cube keeps a shear stress of about 1 GPa, and aged them: it put a vacancy (neutral, and +2) or a proton at each O, or a hydride beside each metal atom, relaxed, undid that and relaxed again, and kept any form that was over 0.04 eV lower with no O–O or metal–metal bond. A wider search can still find lower ones. A sputtered or ALD film isn't made so, and its structure may differ.", "known_errors": "An initial-state shift can have the wrong sign beside a defect: in our first 450 or so defects, r²SCAN's hole added 0.4 to 1.0 eV at a hydroxyl, and took 0.3 to 1.0 eV from a metal with trapped electrons, 0.2 ± 0.1 from a hydride's metal and 0.1 ± 0.2 from an O beside a vacancy. Beside a charged defect that was alone, with no free carriers, the shifts would be roughly 0.2 eV higher for each positive charge and lower for each negative one, which can be 100% of them, and that isn't added. The few drawn atoms leave the zero of the shifts with a hole unsure by about 0.04 eV, or 8% of a shift of 0.5 eV. In five defects' cells, a cutoff of 600 eV or four k-points moved r²SCAN's shifts by at most 0.01 eV, or 2% of their mean size. Between gases, such shifts were within about 5% of those of PySCF with all electrons, though each metal had only two or three gases. No larger cell was tried, and no second code has repeated a film.", "lab_check": "Against hydroxyls' measured O 1s shifts in eight crystalline hydroxides and oxyhydroxides, r²SCAN's were 14% (0.16 eV) off on average, mostly too small, which passes our bar of 25%. LAK's and HSE06's were 12% off. In amorphous InGaZnO₄, ZnGa₂O₄ and ZnAl₂O₄, seven separations of O 1s from a metal's line, less the same in that metal's own oxide, were 92% (0.23 eV) off in r²SCAN, which misses that bar, though the sources themselves scatter by 0.1 to 0.3 eV. The shifts of metal–metal bonds in GaSe and InSe had the right sign and were 33% too small, but are too few for a test. No shift at a vacancy or a hydride was checked.", "series": "XPS shifts: oxygen vacancies in amorphous In–Ga–Zn oxide (In:Ga:Zn = 3:1:1)", "cell": {"name": "cell 4, site 160", "atoms_with_no_defect": "In42 Ga14 Zn14 O98", "side_Å": 13.01, "film's_density_g/cm³": 6.27}, "charge": "0", "metals_about_the_vacant_site_in_the_perfect_film": "In3Ga", "atoms_within_4_Å_of_the_defect_or_described_below,_by_their_numbers_in_this_cell,_xyz_in_Å": "the vacant site: 0.00 0.00 0.00; In 34: -0.11 0.92 -1.84; In 24: 1.46 -1.56 -0.03; Ga 51: -0.59 -0.33 2.09; In 7: -1.91 -1.42 -0.58; O 113: 1.25 -0.84 1.99; In 31: 0.62 2.40 0.92; O 105: -2.26 -0.48 1.31; O 166: -2.25 0.41 -1.50; O 106: -0.70 -2.58 0.77; O 158: -1.08 2.55 -0.47; O 135: 1.77 2.07 -0.81; O 123: -0.11 1.38 2.60; Ga 44: -2.85 1.79 -0.49; O 133: 1.41 -2.51 -1.90; O 82: -0.37 -0.33 -3.48; O 87: 3.36 -0.80 -0.72; O 102: 2.68 1.99 1.70; In 4: 3.64 1.17 -0.11; O 137: -1.37 -3.17 -1.73; O 160: -1.09 -1.59 3.42; In 21: 1.95 0.91 3.37", "about_this_form": ["In r²SCAN this form's highest filled level lies over the conduction edge or within 0.3 eV of it, so in a larger cell the band may take its electrons.", "Ga 51 gains under 0.2 e of Bader charge in our DFT code's r²SCAN, or a tenth of the two trapped electrons, so it isn't counted as sharing them."], "atoms": [{"line": "O 1s of atom 113", "is": "the most changed O within 4 Å", "neighbours_(and_how_many_O_each_metal_has)": "Ga at 1.91 Å (4 O), In at 2.16 Å (5 O), In at 2.18 Å (6 O), In at 2.33 Å (6 O)", "from_the_defect_Å": 2.5, "in_the_perfect_film": "Ga at 1.99 Å (5 O), In at 2.11 Å (6 O), In at 2.15 Å (6 O), In at 2.24 Å (6 O)", "moved_from_there_Å": 0.23, "initial-state_shift_in_r²SCAN_eV": 0.62, "of_which_the_change_from_the_perfect_film_eV": 0.59, "shift_with_the_hole_eV": {"r²SCAN": 0.32, "LAK": 0.28, "HSE06": 0.3}}, {"line": "In 3d of atom 24", "is": "a metal with a share of the trapped electrons", "neighbours": "O at 2.10, 2.16, 2.16, 2.18 and 2.52 Å; nearest metal Ga at 3.19 Å", "from_the_defect_Å": 2.14, "in_the_perfect_film": "O at 2.09, 2.15, 2.16, 2.17, 2.19 and 2.50 Å; nearest metal Ga at 2.98 Å", "moved_from_there_Å": 0.13, "s_electrons_gained_in_r²SCAN": 0.06, "initial-state_shift_in_r²SCAN_eV": 0.23, "of_which_the_change_from_the_perfect_film_eV": 0.39, "shift_with_the_hole_eV": {"r²SCAN": -0.42, "LAK": -0.46, "HSE06": -0.51}}, {"line": "Ga 2p of atom 51", "is": "a metal that gains s electrons but holds little of the trapped ones", "neighbours": "O at 1.85, 1.85, 1.89 and 1.91 Å; nearest metal In at 2.95 Å", "from_the_defect_Å": 2.2, "in_the_perfect_film": "O at 1.88, 1.93, 1.98, 1.99 and 2.00 Å; nearest metal In at 2.94 Å", "moved_from_there_Å": 0.23, "s_electrons_gained_in_r²SCAN": 0.04, "initial-state_shift_in_r²SCAN_eV": 0.69, "of_which_the_change_from_the_perfect_film_eV": 0.6, "shift_with_the_hole_eV": {"r²SCAN": 0.42, "LAK": 0.42, "HSE06": 0.39}}], "other_atoms_within_4_Å": {"columns": "the atom (and its neighbours), its distance from the defect in Å, its initial-state shift in r²SCAN, and the change in that from the perfect film, in eV", "rows": ["In 34 (5 O) 2.06 0.69 0.34", "In 7 (5 O, was 6 O) 2.45 0.11 0.27", "In 31 (5 O, was 6 O) 2.64 0.56 0.38", "O 105 (InGa2, was In2Ga2) 2.66 0.61 0.50", "O 166 (In2Ga) 2.73 0.01 0.22", "O 106 (In4) 2.79 0.06 0.35", "O 158 (In3Ga) 2.81 0.60 -0.18", "O 135 (In3Ga, was In2Ga) 2.85 0.66 0.46", "O 123 (In2Ga) 2.95 0.46 0.52", "Ga 44 (4 O) 3.40 0.57 0.05", "O 133 (In4) 3.45 -0.36 0.13", "O 82 (In3) 3.52 -0.45 0.03", "O 87 (In3Zn) 3.53 -0.06 -0.05", "O 102 (In3Zn) 3.75 0.19 0.22", "In 4 (5 O) 3.83 0.25 0.16", "O 137 (In4) 3.87 0.04 0.01", "O 160 (In3Ga) 3.92 0.72 0.29", "In 21 (6 O) 4.00 0.04 0.28"]}, "initial-state_shifts_in_r²SCAN_of_the_cell's_97_O": {"mean_change_from_the_perfect_film_of_the_13_within_4_Å_eV": 0.24, "greatest_eV": {"here": 0.72, "at_the_same_sites_in_the_perfect_film": 0.81}, "number_over_+0.8_eV": {"here": 0, "at_the_same_sites_in_the_perfect_film": 1}}, "mean_seconds_for_one_hole_on_16_vCPUs,_with_the_last_two_starting_from_r²SCAN's_orbitals": {"the start in PBEsol": 345, "r²SCAN": 429, "LAK": 539, "HSE06": 2463}, "run_times": ["r²SCAN ground state, with core levels and field gradients, in VASP, 2 runs (167 to 168 atoms): 637 to 842 s each on 16 vCPUs (AMD EPYC).", "single points with a core hole in r²SCAN, then LAK, then HSE06, in VASP, 3 runs (167 atoms): 2,872 to 5,239 s each on 16 vCPUs (AMD EPYC, Intel Xeon).", "LAK ground state, with core levels and field gradients, in VASP (167 atoms): 777 s on 16 vCPUs (Intel Xeon).", "HSE06 ground state, with core levels and field gradients, in VASP (167 atoms): 4,745 s on 16 vCPUs (AMD EPYC)."]}